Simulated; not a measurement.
{"material": "amorphous Sb₄₃Ag₇Se₅₀", "nominal_atomic_percent": {"Ag": 7.0, "Sb": 43.0, "Se": 50.0}, "how_its_cells_were_made": "The learned potential PET-MAD-S 1.6 cooled 6 melts of about 100 atoms (starting temperature 1000 to 1100 K) at 8.1 to 8.8 K/ps, under 1 GPa and with its pressure corrected to DFT's, to 45% of their starting temperature, and then to 300 K in a few ps. VASP, in r²SCAN+rVV10 without spin, then relaxed each glass's atoms and volume at 0 K. The melts were cooled under a load, which was chosen to bring six trial glasses near their measured densities. So fast a quench leaves more disorder than a real glass has, and the composition may really crystallise or unmix.", "cell": "Number 6 of 6. One cell's values scatter about the glass's.", "atoms_in_the_cell": {"Ag": 7, "Sb": 43, "Se": 50}, "structure": {"method": "A learned potential's quench, last relaxed in r²SCAN+rVV10 by our DFT code.", "cubic_cell_side_angstrom": 14.392, "positions_angstrom": {"Ag": [[8.73, 12.48, 4.82], [2.59, 12.46, 5.97], [7.47, 6.76, 0.68], [13.72, 1.93, 10.04], [10.31, 9.45, 9.01], [1.29, 7.24, 5.62], [7.15, 10.62, 6.98]], "Sb": [[5.39, 12.35, 0.48], [12.19, 3.49, 7.52], [0.35, 3.67, 13.99], [6.65, 1.7, 11.35], [5.23, 0.79, 4.68], [2.2, 2.54, 7.2], [4.41, 8.35, 6.02], [6.09, 12.82, 10.55], [7.55, 6.55, 7.34], [10.09, 8.47, 2.93], [10.46, 1.83, 11.65], [9.13, 11.56, 0.71], [2.03, 9.58, 6.95], [10.82, 8.5, 13.4], [6.02, 4.52, 8.74], [12.99, 8.6, 8.53], [10.5, 7.68, 5.67], [11.55, 5.35, 11.53], [4.27, 5.43, 3.75], [3.31, 2.13, 10.91], [8.87, 3.4, 2.26], [3.96, 8.78, 2.2], [2.92, 6.89, 13.44], [11.7, 3.09, 1.75], [0.27, 4.55, 6.28], [12.88, 12.58, 12.03], [10.44, 12.67, 8.98], [0.28, 3.04, 3.86], [8.46, 1.82, 6.88], [1.11, 12.3, 0.75], [1.36, 7.97, 9.17], [0.61, 10.81, 3.2], [3.68, 10.18, 11.8], [6.44, 3.75, 13.45], [12.57, 0.79, 13.33], [7.23, 8.84, 3.42], [1.34, 12.85, 11.5], [13.89, 6.29, 0.7], [1.81, 13.22, 8.58], [3.56, 1.44, 0.76], [7.82, 8.63, 11.0], [12.39, 11.38, 5.86], [12.51, 13.88, 2.7]], "Se": [[7.29, 9.61, 0.92], [2.85, 3.32, 3.29], [8.07, 3.53, 10.03], [2.78, 4.12, 13.22], [13.88, 4.19, 11.57], [3.89, 5.75, 6.4], [3.11, 10.85, 3.76], [1.13, 9.73, 11.11], [10.82, 13.44, 6.49], [8.58, 0.14, 12.15], [9.89, 10.22, 11.45], [0.25, 0.3, 1.48], [13.2, 11.33, 14.29], [8.46, 5.83, 2.91], [10.8, 0.22, 0.75], [3.84, 0.46, 8.97], [2.41, 9.47, 0.28], [3.98, 13.92, 2.5], [6.61, 11.21, 12.56], [9.95, 3.91, 6.15], [11.25, 0.83, 9.37], [13.12, 8.19, 5.92], [4.51, 14.23, 13.22], [11.46, 5.72, 0.05], [5.88, 2.49, 1.24], [8.96, 3.6, 14.02], [12.48, 5.64, 8.92], [0.23, 12.82, 4.83], [4.39, 11.15, 9.43], [6.24, 3.14, 6.51], [4.98, 13.29, 6.26], [2.22, 6.96, 3.14], [10.35, 11.2, 3.0], [13.14, 5.1, 3.0], [4.84, 6.45, 0.71], [9.85, 10.01, 6.56], [7.93, 0.66, 4.56], [9.15, 6.96, 9.34], [13.41, 11.33, 8.23], [4.41, 7.68, 11.42], [7.8, 12.74, 8.49], [5.99, 8.5, 8.13], [6.52, 11.05, 4.46], [8.78, 6.95, 12.79], [12.74, 7.69, 11.83], [11.92, 1.68, 4.03], [2.19, 3.9, 9.37], [7.52, 13.48, 1.37], [0.26, 0.84, 7.75], [1.13, 1.05, 11.86]]}}, "density": {"method": "The volume that VASP's r²SCAN+rVV10 gave after the learned potential's quench.", "known_error": "It was about 4% under the measured density in 32 chalcogenide glasses and films.", "g_per_cm3": 5.54}, "thermal_conductivity": {"method": "Calculated by the harmonic theory of Allen and Feldman, in r²SCAN+rVV10 without spin, by our plane-wave PAW DFT code. That relaxed the cell's atoms again at its volume, to 0.003 eV/Å, and found its force constants by perturbation theory, at 420 eV and Γ. They were interpolated to 4×4×4 wavevectors, with the long-ranged forces of the Born charges. A mode's diffusivity sums its couplings to the others by the heat flux, and we gave that sum's delta function a Gaussian's standard deviation of 0.32 meV, which is four spacings of the lower half of the modes. The modes have Bose–Einstein statistics, and the structure is frozen at every temperature. Anharmonicity, the long free paths of sound waves, any electrons' heat and a film's interfaces are left out.", "known_error": "It usually reads low, and it failed its check on changes. For about 35 chalcogenide glasses and films at room temperature, it gave a median of about 0.75 of the measured value, and 0.6 to 1.15 for eight in ten. Most bulk selenides read about 0.7, as did Ge₂Sb₂Te₅, the best-measured film, while one laboratory's films and two Te-rich glasses mostly read high. It followed the changes among bulk Ge–Ga–Se glasses, but among like tellurides it did worse than assuming none. Other temperatures are unchecked, and many such glasses soften or crystallise below 600 K.", "at_300_k_w_per_m_k": 0.164, "along_x_y_and_z_at_300_k_w_per_m_k": [0.163, 0.165, 0.165], "by_temperature_w_per_m_k": {"100 K": 0.149, "150 K": 0.158, "200 K": 0.161, "250 K": 0.163, "300 K": 0.164, "400 K": 0.165, "500 K": 0.166, "600 K": 0.166}}, "dielectric_response": {"method": "Perturbation theory in r²SCAN+rVV10 by our DFT code, on one shifted k-point, with the ions' part from the harmonic modes at Γ. One soft mode can dominate that part in a cell.", "known_error": "These weren't checked against measurements, and defect levels in a quenched cell's gap can inflate them. In 99 chalcogenide cells the electronic constant was a median 6% above that of a method in VASP, and the static one 9%. In this cell, the program warned that the k-points may be too few for this response.", "electronic_dielectric_constant": 13.0, "static_dielectric_constant": 28.5, "mean_born_charges_e": {"Ag": 1.06, "Sb": 2.36, "Se": -2.18}}, "run_times": ["r²SCAN+rVV10 relaxation, perturbation theory with a field and Allen–Feldman sums in our DFT code (100 atoms): 3,737 s on 16 vCPUs (AMD EPYC)."]}